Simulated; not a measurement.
{"formula": "FeRh5Pt2", "space_group": "I4/mmm", "property": "magnetocrystalline anisotropy and orbital moments", "method": {"name": "r²SCAN with spin–orbit coupling, in the projected form, by second variation, summed by tetrahedra", "program": "dft", "known_error": "On 20 ferromagnetic metals in our tests, given their measured structures and orders, it had the measured easy direction for 16 and the anisotropy constant within a factor of two for 10, but another order can reverse its sign. r²SCAN has no unique form for spins that can tilt. On 60 random magnets with small cells, in the DFT code but with smearing, older PAW data and coarser k-meshes, the spin–orbit part in its multicollinear form, which we trust less, differed from the projected form's by a median of 21%, and had the other sign for 6. In the projected form, second variation came within 10% of self-consistent runs for 56 of the 58 of those that had both."}, "notes": ["With so heavy an element, second variation can be a third off a self-consistent result.", "The anisotropy is for 0 K, and includes the dipolar energy. We haven't tested the orbital moments against measurements.", "An element's sites are numbered as they come in the structure.", "The remaining notes are on the crystal's structure and ground state.", "r²SCAN puts the magnetic metals Cr, Fe and Co too low in energy beside many of their compounds, so one that has been made can seem unstable, most of all where that element is among its competing phases.", "r²SCAN can give a metal moments that are too large, or that the real one lacks, and can choose the wrong order."], "structure": {"cell": {"a": 3.82, "c": 15.352}, "sites": [["Fe", "2a", 0, 0, 0], ["Rh", "2b", 0, 0, 0.5], ["Rh", "8g", 0, 0.5, 0.1201], ["Pt", "4e", 0, 0, 0.2517]], "relaxed_in": "r²SCAN", "starting_structure": "a calculated one from the Alexandria database"}, "values": {"anisotropy_constant_MJ_per_m3": 1.34, "anisotropy_energy_meV_per_magnetic_atom": 0.94, "easy_axis": "c", "direction_is_clear_of_the_k_point_error": true, "orbital_moments_μB": {"spins along c": {"Fe": 0.051, "Rh1": 0.012, "Rh2": 0.015, "Pt": -0.002}, "spins along a": {"Fe": 0.048, "Rh1": 0.007, "Rh2": 0.016, "Pt": 0.007}}}, "ground_state": {"method": "r²SCAN", "program": "dft", "energy_above_hull_meV_per_atom": 53, "magnetic_order": "antiferromagnetic"}, "notes_on_the_results": {"notes": ["In the calculated order, spins are parallel out to 7.64 Å, and opposed in all of the Fe–Fe pairs at 8.14 Å and in none at 8.54 Å. The real crystal's pattern can be another.", "Spin–orbit coupling is added to the collinear state by second variation. In r²SCAN the spin moments within atomic spheres are Fe ±3.39, Rh1 ±0.27, Rh2 ±0.28, Pt ±0.05 μB.", "The easy axis is c. Spins at right angles to it, along a, cost 0.94 meV per magnetic atom more, so K = 1.34 MJ/m³, to within about 0.18 from the k-points and how they are summed.", "In meV per magnetic atom, the energy along a less that along c is made of +0.84 from spin–orbit coupling in second variation with smearing, +0.21 from removing the smearing and −0.11 from the dipolar fields between the atoms (without a sample's shape). Half the change in each element's spin–orbit energy is Fe +0.11, Rh +0.25, Pt +0.28. That splits what two elements cause together equally between them, and would add up to the first part if second order were exact.", "Orbital moments are means over a site's atoms, projected on orthogonalised (Löwdin) atomic orbitals, in second variation, and positive where parallel to the atom's spin.", "The dipolar part is summed over the spin density of the run without spin–orbit coupling. It leaves out each atom's field on itself, taking an atom to be all the points that lie nearest to it.", "In its projected form, r²SCAN sees the spin density only along the direction that is being tested, so a tilt of the spins away from that direction has no exchange field.", "The finest k-mesh has 5,400 points. The directions' energies are summed on it by tetrahedra, which have no smearing but converge more slowly with the k-mesh. The density, the spin and orbital moments and the elements' shares have a Gaussian smearing of 0.1 eV. The PAW data and the cutoff, of 627 eV, are the defaults of the DFT code."]}, "run_times": {"this_property": ["r²SCAN single point (16 atoms, 200 k-points, spin-polarised): 16 s on 8 vCPUs (Intel Xeon).", "NumPy and SciPy, dipolar sum over the spin density: 4 s on 8 vCPUs (Intel Xeon).", "r²SCAN single point with force-theorem magnetic anisotropy, continued from the converged state, 2 runs (16 atoms, 200 k-points, spin-polarised): 4.8 min (1,600-point k-mesh for the non-self-consistent bands) and 11 min (5,400-point k-mesh for the non-self-consistent bands) on 8 vCPUs (Intel Xeon).", "Together these used 2.2 vCPU-hours."]}}